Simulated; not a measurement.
{"formula": "SnO2Se2Cl8", "space_group": "C2/c", "property": "spin–orbit splittings at the band edges", "method": {"name": "r²SCAN with spin–orbit coupling", "program": "dft", "known_error": "In our tests on 11 semiconductors with no atom heavier than tellurium, r²SCAN's split-off energies were typically 5% under the measured ones (in Carrier and Wei, arXiv:cond-mat/0403409), while its gaps are usually too narrow, and its spin splittings have had only one test against measurement (Sakano et al., arXiv:1205.3005)."}, "notes": ["The bands, and so the gap, were made self-consistent with spin–orbit coupling, with no atom moved.", "The crystal has an inversion, which with time reversal keeps every level twofold, so no band's spins are split.", "Coordinates of k are in the reciprocal axes of the conventional cell.", "The remaining notes are on the crystal's structure and ground state.", "In a crystal of molecules, the gap in r²SCAN+rVV10 was typically 35 to 45% narrower than by G₀W₀ in our tests."], "values": {"r²SCAN_gap_without_the_coupling_eV": 3.15, "r²SCAN_gap_with_the_coupling_eV": 3.14, "valence_top_at": "near k = (0.79, 0, −0.21)", "conduction_bottom_at": "Γ", "valence_spin_splitting_meV": 0, "valence_spin_splitting_coefficient_α_eV_Å": 0, "conduction_spin_splitting_meV": 0, "conduction_spin_splitting_coefficient_α_eV_Å": 0}, "structure": {"cell": {"a": 9.008, "b": 9.114, "c": 16.204, "beta": 94.36}, "sites": [["Sn", "4e", 0, 0.1966, 0.25], ["O", "8f", 0.0001, 0.0169, 0.3371], ["Se", "8f", 0.1597, 0.0666, 0.8684], ["Cl", "8f", 0.0102, 0.366, 0.3617], ["Cl", "8f", 0.0661, 0.2488, 0.9329], ["Cl", "8f", 0.2378, 0.0606, 0.4772], ["Cl", "8f", 0.2681, 0.1631, 0.2578]], "relaxed_in": "r²SCAN+rVV10", "starting_structure": "a calculated one from the Materials Project"}, "ground_state": {"method": "r²SCAN+rVV10", "program": "dft", "energy_above_hull_meV_per_atom": 0, "magnetic_order": "none"}, "notes_on_the_results": {"notes": ["Without the coupling, neither edge is a threefold level that lies clear of the other bands, so no split-off energy is given."]}, "run_times": {"this_property": ["r²SCAN single point (26 atoms, 16 k-points): 29 s on 4 vCPUs (Intel Xeon).", "r²SCAN single point (26 atoms, 72 k-points): 10 s on 16 vCPUs (AMD EPYC).", "r²SCAN single point with band energies, 2 runs (26 atoms, 16 k-points): 8 s (bands at 21 k-points) and 12 s (bands at 51 k-points) on 16 vCPUs (AMD EPYC).", "r²SCAN+SOC single point with band energies (26 atoms, 16 k-points, with a search for the band edges over many further k-points): 16 s on 16 vCPUs (AMD EPYC).", "Together these used 14 vCPU-minutes."]}}